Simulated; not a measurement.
{"formula": "Pd4Pt4Sb", "space_group": "I4/mmm", "property": "optical response and colour of a metal", "method": {"name": "r²SCAN", "program": "dft", "known_error": "In our tests on 21 metals, its reflectance near 633 nm missed the measured one by 4 percentage points in the median, but by 19 to 28 in copper, TiN and AuAl₂, and in an earlier test by 38 in VN."}, "notes": ["The spectrum is that of independent particles, without local fields or spin–orbit coupling. The free electrons' damping isn't calculated, but taken as 0.1 eV. The transitions between bands are smeared by 0.1 eV, and their lifetimes, which would smooth peaks and dips, are left out.", "A reflectance is a flat surface's at normal incidence, and the colour is that of its mirror reflection in daylight. They and ε are means over polarisations. The film is free-standing and has that mean ε, and the sunlight is AM1.5G. The sphere is far smaller than the wavelength, and a value for a range is a mean over photon energy.", "The lowest plasmon is taken as the first energy at which ε₁ rises through zero with an ε₂ under 2, or under 5 if that zero is sharp. The strongest peak of energy loss can lie far higher. Over 8 eV ε₁ often grazes zero, so the plasmon can be many eV wide, and another zero could have counted. Its energy hasn't been tested against measurement."], "structure": {"cell": {"a": 8.358, "c": 4.001}, "sites": [["Pd", "8h", 0.3339, 0.3339, 0], ["Pt", "8i", 0.334, 0, 0], ["Sb", "2a", 0, 0, 0]], "relaxed_in": "r²SCAN", "starting_structure": "a calculated one from the Alexandria database"}, "values": {"unscreened_plasma_energy_of_free_electrons_eV": 5.09, "least_unscreened_plasma_energy_over_polarisations_eV": 4.91, "polarisation_of_plasmon_and_onset": "none, as they are those of the mean ε", "lowest_plasmon_eV": 23.63, "interband_onset_eV": null, "reflectance_percent": {"450 nm": 62, "550 nm": 67, "633 nm": 68, "650 nm": 68}, "permittivity_at_633_nm": {"ε1": -13, "ε2": 24}, "interband_ε2": {"0.5 eV": 109, "0.75 eV": 79, "1 eV": 55, "1.25 eV": 41, "1.5 eV": 32, "2 eV": 23, "3 eV": 11, "5 eV": 5.3}, "plasmonic_quality_−ε1/ε2_at_633_nm": 0.53, "colour_CIELAB": {"L*": 85, "a*": 0, "b*": 4, "C*": 4}, "sunlight_absorbed_by_an_opaque_piece_percent": 29, "daylight_through_a_10_nm_film_percent": 20, "width_of_hyperbolic_range_eV": 0.0, "absorption_of_a_small_sphere_in_water_um2_per_um3": {"400 to 700 nm": 15, "700 to 1350 nm": 3.3}, "mean_interband_ε2_from_800_to_2500_nm": 59}, "ground_state": {"method": "r²SCAN", "program": "dft", "energy_above_hull_meV_per_atom": 6, "magnetic_order": "none"}, "notes_on_the_results": {"notes": ["The free electrons' plasma energy is 5.09 eV (4.9 across c and 5.4 along c). The mean ε₁ first rises through zero at 5.47 eV, but with an ε₂ of 5.2 that is too damped to count as a plasmon. The lowest zero that is sharp, or has little loss, is the plasmon at 23.63 eV.", "The mean ε₂ of the transitions between bands is already over 1 at 0.3 eV, the lowest energy that is looked at, so no onset is given. A clear window, in which it stays under 1 just above the plasmon, is looked for only where the plasmon lies under 5 eV.", "At 633 nm, depending on the polarisation, it reflects 67% across c and 71% along c, a contrast of 4 points.", "The absorption of a small sphere of it in water has no strong, clear peak between 0.5 and 5 eV, but rises to 82 μm² per μm³ by 5 eV. The sphere's plasmon needs ε₁ near −3.5 and a small ε₂.", "From 6.61 eV to 7.25 eV, ε₁ is negative for one polarisation and positive for another, and that is the widest of several such stretches. But to count as hyperbolic it has to be larger in size than ε₂ in both, and no such range is 0.05 eV wide. Within that stretch it comes nearest at 7.10 eV, where ε is −0.27 + 4.5i across c and 0.28 + 4.8i along c."]}, "run_times": {"this_property": ["r²SCAN single point with independent-particle optics (9 atoms, 648 k-points, 165 bands, k·p interpolation between the k-points): 2.3 min on 4 vCPUs (AMD EPYC)."]}}